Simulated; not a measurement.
{"subject": "GaN with Ge on 2.08% of the N sites (9.2×10²⁰ cm⁻³)", "series": ["Dopants on 2.08% of the N sites of GaN (9.2×10²⁰ cm⁻³)", "Ge on N in GaN"], "host": {"name": "GaN", "space_group": "P6_3mc", "conventional_vectors_ang": {"a": [1.592, 2.757, 0.0], "b": [1.592, -2.757, 0.0], "c": [0.0, 0.0, -5.184]}, "about": "Its lattice was relaxed beforehand in our DFT code, with r²SCAN.", "conduction_edge_at": "Γ", "valence_edge_at": "Γ"}, "cell": {"about": "One neutral dopant in a periodic cell with the undoped lattice, so the dopants form an ordered array, all of them substitutional, with no pairs, clusters or compensating defects. It doesn't show whether so much can be dissolved, or how much of it would be active in a real sample. In particular, one neutral dopant can't form a negative DX centre by taking another's electron.", "formula": "Ga48N47Ge", "nearest_dopants_apart_ang": 10.4, "vectors_ang": [[0.0, 0.0, 10.369], [0.0, 11.029, 0.0], [-9.552, 5.515, 0.0]]}, "structure": {"method": "r²SCAN in VASP 6.6.1 (our patched build), on a k-mesh of 3×3×3, through Γ, with our own optimiser. PBEsol first relaxed 6 starts with no symmetry in a cell of 72 atoms: the dopant on its site, with its neighbours moved out or in, with a bond broken in either of two ways, and shaken. r²SCAN then relaxed the lowest few there, each with the symmetry that it nearly had, and the best once more with no symmetry and a bond stretched. The lowest, and up to three others that might be lower at this concentration, were then relaxed in this cell. A form with less symmetry is taken only if it's lower by about 0.03 eV. In r²SCAN, a dopant whose valence differs from the replaced atom's began with a moment, and unless one is given lost it, or was lower without it. A hybrid's own relaxation, which wasn't run, might trap a carrier that this leaves free.", "site": "N site, beside 4 Ga", "point_group": "3m", "keeps_the_site's_symmetry": true, "dopant's_move_ang": 0.05, "bonds_ang": ["Ga 2.233", "Ga 2.259", "Ga 2.259", "Ga 2.259"], "moment_bohr_magnetons": 1.0, "the_replaced_atom's_bonds_ang": ["Ga 1.946", "Ga 1.946", "Ga 1.946", "Ga 1.954"], "atoms_near_the_dopant_ang": ["Ge 0.000 0.000 0.000", "Ga 0.000 0.000 -2.233", "Ga 0.000 2.107 0.814", "Ga -1.825 -1.054 0.814", "Ga 1.825 -1.054 0.814", "Ga 0.000 0.000 3.219", "N -1.621 2.838 0.047", "N 3.269 -0.015 0.047", "N 1.621 2.838 0.047", "N -1.647 -2.823 0.047", "N -3.269 -0.015 0.047", "N 1.647 -2.823 0.047", "N 0.000 1.902 -2.665", "N -1.647 -0.951 -2.665", "N 1.647 -0.951 -2.665", "N 0.000 1.907 2.737", "N -1.652 -0.954 2.737", "N 1.652 -0.954 2.737", "Ga -1.571 2.759 -1.914", "Ga 1.572 2.759 -1.914", "Ga -1.604 -2.741 -1.914", "Ga 1.604 -2.741 -1.914", "Ga 3.176 -0.019 -1.914", "Ga -3.176 -0.019 -1.914", "Ga 3.162 1.825 0.684", "Ga 0.000 -3.651 0.684", "Ga -3.162 1.825 0.684"]}, "lattice_strain": {"method": "r²SCAN in VASP 6.6.1 (our patched build): the doped cell's stress, less the undoped cell's and corrected for the plane waves' cutoff and the forces left on its atoms, over the host's stiffness. This is the strain that would free the cell, to first order, averaged over the dopant's orientations. It includes the free carriers' own effect. The bands below are at the undoped lattice, and the gap's further change is the undoped host's under this strain, in r²SCAN.", "known_error": "Against measured lattices, for 17 dopants in Si, Ge, diamond, GaAs, GaSb and two oxides, the median error in the strain over the dopants' density was 0.25 Å³, or 9%, with every sign right, which passed our check. In those oxides, Nb's in SrTiO₃ was 1% too large, and Sn's in In₂O₃ 37% too small. It has no layered host.", "mean_linear_strain_percent": 0.543, "by_axis_percent": {"across c": 0.456, "along c": 0.717}, "linear_strain_over_the_dopants'_density_ang3": 5.94, "gap's_further_change_eV": -0.122}, "bands": {"method": "Each method is a self-consistent run in VASP 6.6.1 (our patched build) on the structure above, with a Gaussian smearing of 0.08 eV and no spin–orbit coupling. Our own script unfolds its orbitals by projecting them on the host's Bloch states. A doped cell's band edge is where most of the weight of the host's edge state has gone, so the dopant's own states may lie in the gap beyond it. Where the dopant splits degenerate states, an edge or valley is the mean of those that fold onto one k-point of the cell. Changes are from the same cell with no dopant, and an edge's own shift is against the mean potential at the cores of the host's atoms beyond the dopant's neighbours. A share on an atom is that of the weight within all the atoms' spheres. Carriers count as free where over half of their orbital (or 35%, if that gives a whole number of them) lies on the host's few states nearest the edge, or nearly all on its nearest dozen, and the edge itself holds some. Two filled orbitals that share one such state evenly count as one. The plane waves reach 430 eV, with the PAW files Ga_d_GW, Ge_d_GW and N_GW. Levels are from the doped cell's valence edge, and their ranges are over the k-points that were run. The dopant's own are the states with over a quarter of their weight on it, within the energies that were looked at. For these levels, an edge that isn't well defined is taken as the undoped cell's, aligned by the potential at the cores, or, in a cell with no free carriers or partly filled band, as its lowest empty level, if that is higher.", "known_error": "Which of a dopant's carriers are bound, and its own levels, weren't checked against measurements, and one dopant in a cell can't be a mixture of charge states. Mo on 6.25% of In₂O₃'s In sites has no free electrons here in HSE06, though measured Mo-doped films have 2 to 5×10²⁰ cm⁻³. In our tests on F in ZnO and Al in Si, a cutoff of 620 eV with finer grids moved the meta-GGAs' change of gap, Fermi level and mass by at most 1%. For Al in 54 atoms of Si, a finer k-mesh moved HSE06's by 3%, 1% and under 1%. The array's shape matters. For 147 dopants in two shapes of cell, scaled to one concentration, r²SCAN's change of gap differed by a median of 0.012 eV (28% of it), and for one in ten by over 0.04 eV, or more than its own size. ", "r²SCAN, a meta-GGA": {"k_mesh": "3×3×3, through Γ", "spin": "It was started with a moment, and the array's moments are all parallel. An edge's level is the two spins' mean.", "outcome": "It gives no free carriers to the host's bands. The Fermi level lies in a partly filled band of the dopant's own making.", "moment_bohr_magnetons": {"cell": 1.0, "in_the_dopant's_sphere": 0.25, "in_its_neighbours'": 0.15}, "undoped_gap_eV": 2.326, "conduction_edge": {"shift_eV": 0.086, "weight_kept_percent": 95, "on_the_dopant_percent": 0.9, "minority_spin_over_majority_eV": 0.012}, "valence_edge": {"note": "It isn't well defined, since the dopant spreads its weight over levels that lie well apart.", "split_in_the_majority_spin_between": [{"shift_eV": -0.142, "weight_percent": 71}, {"shift_eV": 0.729, "weight_percent": 23}]}, "valence_band_at_the_level_that_one_hole_for_each_dopant_would_reach": {"slope_over_the_undoped_band's": 0.92, "at_each_pair_of_k_points": [0.92, 0.93], "with_only_the_seven_nearest_put_down_to_the_array": 0.9, "with_the_array's_own_slowing": 0.67, "weight_kept_percent": 74, "on_the_dopant_percent": 0.7, "mostly_in_its_shell": "p", "on_the_replaced_atom_when_undoped_percent": 1.6}, "impurity_bands_in_the_gap": [{"spin": "majority", "mean_eV": 0.67, "range_eV": [0.55, 0.73], "filled_percent": 100, "on_the_dopant_percent": 28, "on_its_neighbours_percent": 23, "can_hold_electrons": 3}, {"spin": "minority", "mean_eV": 0.97, "range_eV": [0.75, 1.13], "filled_percent": 67, "on_the_dopant_percent": 29, "on_its_neighbours_percent": 24, "can_hold_electrons": 3}], "dopant's_own_levels": [{"shell": "p", "lies": "in the gap", "spin": "majority", "mean_eV": 0.67, "range_eV": [0.55, 0.73], "filled_percent": 100, "on_the_dopant_percent": 28}, {"shell": "p", "lies": "in the gap", "spin": "minority", "mean_eV": 0.97, "range_eV": [0.75, 1.13], "filled_percent": 67, "on_the_dopant_percent": 29}], "energies_looked_at_eV": [-1.3, 5.9]}, "TASK, a meta-GGA made for band gaps": {"k_mesh": "3×3×3, through Γ", "spin": "It was started with a moment, and the array's moments are all parallel. An edge's level is the two spins' mean.", "outcome": "It gives no free carriers to the host's bands. The Fermi level lies in a partly filled band of the dopant's own making.", "moment_bohr_magnetons": {"cell": 1.0, "in_the_dopant's_sphere": 0.26, "in_its_neighbours'": 0.15}, "undoped_gap_eV": 2.98, "conduction_edge": {"shift_eV": 0.085, "weight_kept_percent": 95, "on_the_dopant_percent": 0.8, "minority_spin_over_majority_eV": 0.012}, "valence_edge": {"note": "It isn't well defined, since the dopant spreads its weight over levels that lie well apart.", "split_in_the_majority_spin_between": [{"shift_eV": -0.145, "weight_percent": 72}, {"shift_eV": 0.79, "weight_percent": 22}]}, "valence_band_at_the_level_that_one_hole_for_each_dopant_would_reach": {"slope_over_the_undoped_band's": 0.92, "at_each_pair_of_k_points": [0.92, 0.93], "with_only_the_seven_nearest_put_down_to_the_array": 0.9, "with_the_array's_own_slowing": 0.67, "weight_kept_percent": 75, "on_the_dopant_percent": 0.7, "mostly_in_its_shell": "p", "on_the_replaced_atom_when_undoped_percent": 1.6}, "impurity_bands_in_the_gap": [{"spin": "majority", "mean_eV": 0.72, "range_eV": [0.62, 0.79], "filled_percent": 100, "on_the_dopant_percent": 29, "on_its_neighbours_percent": 22, "can_hold_electrons": 3}, {"spin": "minority", "mean_eV": 1.06, "range_eV": [0.83, 1.22], "filled_percent": 67, "on_the_dopant_percent": 30, "on_its_neighbours_percent": 24, "can_hold_electrons": 3}], "dopant's_own_levels": [{"shell": "p", "lies": "in the gap", "spin": "majority", "mean_eV": 0.72, "range_eV": [0.62, 0.79], "filled_percent": 100, "on_the_dopant_percent": 29}, {"shell": "p", "lies": "in the gap", "spin": "minority", "mean_eV": 1.06, "range_eV": [0.83, 1.22], "filled_percent": 67, "on_the_dopant_percent": 30}], "energies_looked_at_eV": [-1.3, 6.6]}, "LAK, a meta-GGA made for gaps and bonding": {"k_mesh": "3×3×3, through Γ", "spin": "It was started with a moment, and the array's moments are all parallel. An edge's level is the two spins' mean.", "outcome": "It gives no free carriers to the host's bands. The Fermi level lies in a partly filled band of the dopant's own making.", "moment_bohr_magnetons": {"cell": 1.0, "in_the_dopant's_sphere": 0.28, "in_its_neighbours'": 0.15}, "undoped_gap_eV": 2.7, "conduction_edge": {"shift_eV": 0.086, "weight_kept_percent": 94, "on_the_dopant_percent": 0.9, "minority_spin_over_majority_eV": 0.013}, "valence_edge": {"note": "It isn't well defined, since the dopant spreads its weight over levels that lie well apart.", "split_in_the_majority_spin_between": [{"shift_eV": -0.14, "weight_percent": 71}, {"shift_eV": 0.737, "weight_percent": 22}]}, "valence_band_at_the_level_that_one_hole_for_each_dopant_would_reach": {"slope_over_the_undoped_band's": 0.92, "at_each_pair_of_k_points": [0.92, 0.93], "with_only_the_seven_nearest_put_down_to_the_array": 0.9, "with_the_array's_own_slowing": 0.67, "weight_kept_percent": 75, "on_the_dopant_percent": 0.7, "mostly_in_its_shell": "p", "on_the_replaced_atom_when_undoped_percent": 1.6}, "impurity_bands_in_the_gap": [{"spin": "majority", "mean_eV": 0.68, "range_eV": [0.57, 0.74], "filled_percent": 100, "on_the_dopant_percent": 29, "on_its_neighbours_percent": 23, "can_hold_electrons": 3}, {"spin": "minority", "mean_eV": 0.82, "range_eV": [0.79, 0.84], "filled_percent": 100, "on_the_dopant_percent": 29, "on_its_neighbours_percent": 24, "can_hold_electrons": 1}, {"spin": "minority", "mean_eV": 1.17, "range_eV": [1.09, 1.24], "filled_percent": 50, "on_the_dopant_percent": 31, "on_its_neighbours_percent": 26, "can_hold_electrons": 2}], "dopant's_own_levels": [{"shell": "p", "lies": "in the gap", "spin": "majority", "mean_eV": 0.68, "range_eV": [0.57, 0.74], "filled_percent": 100, "on_the_dopant_percent": 29}, {"shell": "p", "lies": "in the gap", "spin": "minority", "mean_eV": 1.06, "range_eV": [0.79, 1.24], "filled_percent": 66, "on_the_dopant_percent": 30}], "energies_looked_at_eV": [-1.3, 6.3]}, "no_result": {"HSE06": "It wasn't run in this cell."}, "agreement": "The methods agree on the number of free carriers."}, "run_times": ["PBEsol relaxation of a doped cell in VASP, 6 runs (72 atoms): 142 to 373 s each on 8 vCPUs (AMD EPYC, Intel Xeon).", "r²SCAN relaxation of a doped cell in VASP, 6 runs (72 to 96 atoms): 1,784 to 6,409 s each on 32 vCPUs (AMD EPYC).", "r²SCAN bands of the doped cell in VASP (96 atoms): 2,404 s on 32 vCPUs (Intel Xeon).", "r²SCAN bands of the undoped cell in VASP (96 atoms): 610 s on 32 vCPUs (AMD EPYC).", "TASK bands of the doped cell in VASP (96 atoms): 2,369 s on 32 vCPUs (AMD EPYC).", "TASK bands of the undoped cell in VASP (96 atoms): 1,503 s on 32 vCPUs (AMD EPYC).", "LAK bands of the doped cell in VASP (96 atoms): 2,072 s on 32 vCPUs (AMD EPYC).", "LAK bands of the undoped cell in VASP (96 atoms): 934 s on 32 vCPUs (AMD EPYC).", "r²SCAN stress of the doped cell in VASP (96 atoms): 2,261 s on 32 vCPUs (Intel Xeon).", "r²SCAN stress of the undoped cell in VASP (96 atoms): 964 s on 32 vCPUs (AMD EPYC)."]}